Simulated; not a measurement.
{"formula": "NdS2", "space_group": "P2_1/c", "property": "dielectric response", "method": {"name": "r²SCAN perturbation theory, at 0 K", "program": "our DFT code", "known_error": "In our tests against measurements, in r²SCAN, electronic permittivities of main-group and closed-shell compounds were typically 4% too high (65 crystals), and static ones under 20 were 4% off (85, mostly measured at room temperature), but no tested crystal had 4f in the core without being an oxide."}, "notes": ["In our tests on crystals that have gaps under 1.5 eV and no Pb or Bi, the electronic permittivity was up to 40% off.", "The indices and the reflectance, at normal incidence, hold well below the gap and above the vibrations, and the polarisability is by Clausius and Mossotti's relation. A single permittivity is a mean over directions, and the single index and the reflectance follow from the mean electronic permittivity. The principal indices are listed lowest first, and the birefringence is their spread.", "Tensors have x along a and y in the plane of a and b, and a Born tensor is that of the atom at its site's listed position, with a row for each direction of the field. An element's sites are numbered in the structure's order.", "The listed frequencies are harmonic, at Γ and transverse, with each degenerate set given once. Stability away from Γ wasn't calculated.", "The remaining notes are on the crystal's structure and ground state.", "Nd is calculated as trivalent, with its 4f electrons held in the core, so their moment and levels are left out. Its PAW file is pslibrary's, regenerated with an added f projector that was set by agreement with VASP."], "caution": "Some of these results are doubtful; see the notes after them.", "structure": {"cell": {"a": 8.13, "b": 4.052, "c": 8.074, "beta": 90.05}, "sites": [["Nd", "4e", 0.2244, 0.2099, 0.3704], ["S", "4e", 0.1328, 0.7383, 0.1255], ["S", "4e", 0.4973, 0.6545, 0.3928]], "relaxed_in": "r²SCAN", "starting_structure": "a calculated one from the Materials Project"}, "values": {"static_permittivity": 18.9, "electronic_permittivity": 8.14, "ionic_permittivity": 10.7, "refractive_index": 2.85, "principal_refractive_indices": [2.68, 2.825, 3.044], "birefringence": 0.364, "reflectance_below_the_gap": 0.231, "electronic_polarisability_Å3_per_formula_unit": 11.2, "static_permittivity_tensor": [[16.0, 0, -0.4], [0, 19.5, 0], [-0.4, 0, 21.1]], "electronic_permittivity_tensor": [[7.19, 0, 0.11], [0, 7.98, 0], [0.11, 0, 9.26]], "born_charges_e": [{"site": "Nd", "mean": 4.11, "tensor": [[4.27, 0.39, 0.17], [0.23, 4.03, 0.33], [0.14, 0.02, 4.02]]}, {"site": "S1", "mean": -2.67, "tensor": [[-2.23, -0.04, -0.04], [0.08, -2.85, -0.18], [-0.06, -0.25, -2.92]]}, {"site": "S2", "mean": -1.44, "tensor": [[-2.04, -0.33, -0.13], [-0.31, -1.18, -0.87], [-0.09, -1.04, -1.1]]}], "infrared_active_frequencies_cm-1": [81, 85, 121, 127, 140, 152, 157, 159, 180, 208, 218, 238, 251, 271, 295], "permittivity_that_each_adds": [0.09, 0.33, 1.38, 0.91, 0.95, 0.41, 1.73, 1.3, 0.06, 2.04, 0.29, 0.49, 0.69, 0.01, 0.06], "other_optical_frequencies_cm-1": [69, 71, 85, 102, 152, 155, 176, 202, 228, 253, 260, 264, 267, 282, 300, 307, 393, 406], "highest_polar_longitudinal_frequency_cm-1": 306}, "ground_state": {"method": "r²SCAN", "program": "our DFT code", "energy_above_hull_meV_per_atom": 0, "magnetic_order_without_4f_moments": "none"}, "notes_on_the_results": {"notes": ["The least direct gap is only 1.26 eV in r²SCAN, whose gaps are usually too narrow, so the electronic permittivity and the figures that grow with it may be too large. In our tests r²SCAN's ε∞ was 7% above measurement in GaAs, but 29% in Cu₂O, whose band edge has d states.", "Of the 10.7 that the ions add to the mean permittivity, 2.04 comes from the vibration at 208 cm⁻¹ (kinetic energy 73% S and 27% Nd), 1.73 from that at 157 cm⁻¹ (88% S and 12% Nd) and 1.38 from that at 121 cm⁻¹ (85% S and 15% Nd). The lowest vibration that adds 0.1 or more is at 85 cm⁻¹ (88% Nd and 12% S), and adds 0.33. The polar vibrations' mean frequency, weighted by what each adds and taken over inverse squares, is 152 cm⁻¹.", "The lowest optical vibration's kinetic energy is 95% Nd, and the highest one's 100% S.", "The structure's symmetry forbids piezoelectricity.", "The remaining notes are on the crystal's structure and ground state.", "At its size, the gap in r²SCAN is typically 20 to 40% too narrow, by our tests, and can be under half the real one."]}, "run_times": {"this_property": ["Our DFT code, r²SCAN DFPT Γ-point phonons, permittivity and Born charges with their ground state (12 atoms, 80 k-points, 160-point k-mesh for the field's response in a reduced basis, 896-point k-mesh for the sum of the electric susceptibility): 5.2 min on 16 vCPUs (AMD EPYC)."]}}